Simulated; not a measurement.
{"formula": "B4C", "space_group": "Cm", "property": "doping limits", "method": {"name": "r²SCAN supercells of the charged native defects, at one k-point, corrected for their size, and set against HSE06's band edges, with the energies of some that come near setting a limit from a larger supercell of 315 atoms", "program": "VASP 6.6.1, with our DFT code for the band edges and the permittivity, and pydefect 0.10.1 for the correction", "known_error": "Where two crystals' limits differed by 0.75 eV or more, the one with the lower value had reached the higher measured carrier density in 26 of 26 p-type pairs, mostly against three oxides, and 36 of 47 n-type ones, and in wide gaps the limits can be too hopeful by 0.7 eV or more."}, "notes": ["A limit is the Fermi level at which the first of these native defects costs nothing, and says nothing of whether a dopant dissolves or is shallow.", "The remaining notes are on the crystal's structure and ground state.", "The gap in r²SCAN is typically 20 to 30% too narrow, by our tests."], "structure": {"cell": {"a": 8.753, "b": 5.594, "c": 5.045, "beta": 118.8}, "sites": [["B", "2a", 0, 0, 0], ["B", "2a", 0.1853, 0, 0.6569], ["B", "2a", 0.3835, 0, 0.6313], ["B", "2a", 0.694, 0, 0.8085], ["B", "4b", 0.0249, 0.1625, 0.324], ["B", "4b", 0.1327, 0.2567, 0.1186], ["B", "4b", 0.251, 0.2543, 0.5142], ["B", "4b", 0.3567, 0.161, 0.3041], ["C", "2a", 0.1965, 0, 0.9945], ["C", "2a", 0.5729, 0, 0.9234], ["C", "2a", 0.8176, 0, 0.701]], "relaxed_in": "r²SCAN", "starting_structure": "a calculated one from the Alexandria database"}, "values": {"host_band_gap_eV": 3.8, "p_type_limit_above_valence_band_eV": -0.58, "n_type_limit_below_conduction_band_eV": 2.33, "growth_for_these_limits": "the best for each doping"}, "ground_state": {"method": "r²SCAN", "program": "our DFT code", "energy_above_hull_meV_per_atom": 0, "magnetic_order": "none"}, "notes_on_the_results": {"notes": ["The limits are from vacancies of B and C; interstitial B and C; the antisites B on C and C on B. Of the sites of B, only three were calculated. Net charges are in brackets, with any spin. The elements' usual charges are no guide here, so each is taken with its electrons paired at growing charges of both signs, up to one that is too great for it, and beyond 4 only as far as its ions' full charges lead. Unpaired electrons are tried where one of those states has a level for them. A listed state needn't be the defect's stable one anywhere in the gap, and at a high charge may include carriers that the host traps beside it. A defect that rebuilds its bonds in a way that wasn't calculated may cost less, which would make a limit too hopeful. The supercell has 120 atoms, and its images lie 10.1 Å apart. There, at one mean-value k-point, away from Γ, VASP relaxed 233 defect structures with PBEsol, and then, with r²SCAN, each defect's best at each charge that it held. A relaxation stops, often at its first step in the second functional, once it is predicted to gain under 4 meV more in the first or 8 meV in the second, and that gain is counted. One that runs out of steps may have up to 50 meV left. The size correction (after Kumagai and Oba) uses a static permittivity of 7.3 to 8.2 by axis.", "Aligned by the mean electrostatic potential, HSE06's valence-band top lies 0.44 eV below r²SCAN's, and its conduction-band bottom 0.12 eV above r²SCAN's, whose gap is 3.24 eV with the supercell's settings. The chemical potentials are bounded by the crystal's competing phases, calculated in our DFT code with r²SCAN at 0 K. Any lower form of its own formula is ignored.", "With r²SCAN, VASP also relaxed the defects that come within 0.2 eV of setting a limit in a larger supercell, of 315 atoms whose images lie 13.3 Å apart, and corrected them likewise. That changed their energies by −0.13 eV for interstitial B (3+), −0.02 eV for C on B (+) and −0.02 eV for B on C (−). The results include those changes, while the structures and the other defects' energies are the first cell's. The first cell alone gave a p-type limit of −0.62 eV and an n-type limit of 2.31 eV. In our tests, doubling the cell once more moved such defects' pinning levels by 0.03 eV on average, either way, and by 0.16 at most.", "p-type limit: −0.58 eV, counted from the valence-band top into the gap, and so inside the band. Only with the Fermi level there would interstitial B (3+) and C on B (+) cost nothing. This is in the growth that favours p-type doping most, with chemical potentials, counted from the elements at 0 K, of −0.05 eV for B and −0.42 eV for C.", "In that growth, with the Fermi level at the valence-band top, the formation energies, in the order in which the donors would pin it, are 1.73 eV for interstitial B (3+), 0.58 eV for C on B (+), 2.18 eV for B on C (2+, spin 1/2), 2.19 eV for the C vacancy (2+), 1.12 eV for the B vacancy (+), 2.65 eV for interstitial B (2+, spin 1/2), 1.36 eV for B on C (+), 4.94 eV for B on C (3+), 6.79 eV for interstitial C (4+), 5.17 eV for the B vacancy (3+), 5.75 eV for interstitial C (3+, spin 1/2), 2.03 eV for the C vacancy (+, spin 1/2), 4.58 eV for interstitial C (2+), 3.11 eV for interstitial B (+) and 4.79 eV for interstitial C (+, spin 1/2). Where a defect costs more at a greater charge, by these energies it never takes that charge with the Fermi level in the gap. Interstitial B (3+) has 1 C at 1.57 Å and 2 B at 1.75 Å.", "n-type limit: 2.33 eV, counted from the conduction-band bottom into the gap. With the Fermi level there, B on C (−) costs nothing. This is in the growth that favours n-type doping most, with chemical potentials, counted from the elements at 0 K, of −0.16 eV for B and 0.00 eV for C, in equilibrium with elemental C.", "In that growth, with the Fermi level at the conduction-band bottom, the formation energies, in the order in which the acceptors would pin it, are −2.33 eV for B on C (−), −0.87 eV for the B vacancy (−), −0.90 eV for the C vacancy (2−), −0.75 eV for the B vacancy (2−, spin 1/2), 0.19 eV for the B vacancy (3−), 0.46 eV for the C vacancy (−, spin 1/2), 1.41 eV for the C vacancy (3−, spin 1/2), 1.91 eV for the C vacancy (4−), 2.12 eV for interstitial B (3−), 3.26 eV for interstitial C (4−), 4.32 eV for C on B (5−), 3.46 eV for C on B (4−, spin 1/2), 3.06 eV for C on B (3−), 3.23 eV for interstitial C (3−, spin 1/2), 6.46 eV for C on B (6−, spin 1/2), 2.22 eV for interstitial B (2−, spin 1/2), 2.70 eV for interstitial C (2−), 2.80 eV for C on B (2−, spin 1/2), 2.10 eV for C on B (−, spin 1), 3.32 eV for interstitial B (−) and 3.67 eV for interstitial C (−, spin 1/2). Where a defect costs more at a greater charge, by these energies it never takes that charge with the Fermi level in the gap. B on C (−) has 6 B at 1.69 to 1.80 Å, where C had 6 B at 1.66 to 1.76 Å.", "HSE06 often falls short in a gap this wide. DD-RSH-CAM, a hybrid whose exact exchange follows the crystal's screening in r²SCAN, puts the band edges 4.0 eV apart, by our DFT code and without spin–orbit coupling. With its edges in place of HSE06's, the same defects would give a p-type limit of −0.59 eV and an n-type limit of 2.57 eV. In our tests on four oxides and nitrides, published n-type limits lay within about 0.2 eV of DD-RSH-CAM's, and three p-type ones between the two hybrids'.", "The B vacancy (2+), the C vacancy (4+), the C vacancy (3+), B on C (5+), B on C (4+), C on B (3+) and C on B (2+) are left out, since each doesn't hold that charge here, and takes electrons from the valence band or from distant atoms. B on C (3−), B on C (2−) and C on B (7−) are left out, since each doesn't hold that charge here, and gives electrons to the conduction band or to distant atoms. Whether a defect holds a charge was tested only in PBEsol or r²SCAN, so a state that is left out might be held with the Fermi level between r²SCAN's band edge and HSE06's. The p-type limit lies beyond r²SCAN's own band edge, so such a state could pin the Fermi level sooner. A hole or an electron in a wide orbital that is made of a band's own states is taken to move with that band's edge from r²SCAN to HSE06. The formation energies above include that change, which is 0.88 eV for B on C (+), 0.88 eV for B on C (3+), 0.44 eV for B on C (2+, spin 1/2), 0.23 eV for the B vacancy (3−), 0.12 eV for C on B (2−, spin 1/2) and 0.12 eV for C on B (6−, spin 1/2)."]}, "run_times": {"this_property": ["Our DFT code, r²SCAN single point (15 atoms, 80 k-points): 5 s on 4 vCPUs (AMD EPYC).", "Our DFT code, HSE06 single point with band energies (15 atoms, 60 k-points, bands at 4 k-points): 23 s on 16 vCPUs (AMD EPYC).", "Our DFT code, r²SCAN single point with band energies (15 atoms, 180 k-points, bands at 4 k-points): 7 s on 4 vCPUs (AMD EPYC).", "Our DFT code, r²SCAN DFPT Γ-point phonons, permittivity and Born charges with their ground state (15 atoms, 80 k-points, 80-point k-mesh for the density and further k-points of its own for the field's response): 17 s on 16 vCPUs (AMD EPYC).", "pydefect, finite-size charge corrections, 273 runs: 1 to 4 s each on 4 vCPUs, summing to 11 min.", "Our DFT code, r²SCAN DFPT permittivity and Born charges with their ground state (15 atoms, 80 k-points, 80-point k-mesh for the density and further k-points of its own for the field's response): 8 s on 16 vCPUs (AMD EPYC).", "Our DFT code, RPA@r²SCAN dielectric matrix at one q-point with its ground state (15 atoms, 4 k-points, 972 empty bands, 150 eV screening cutoff): 7 s on 16 vCPUs (AMD EPYC).", "Our DFT code, DD-RSH-CAM single point (15 atoms, 60 k-points): 17 s on 16 vCPUs (AMD EPYC).", "Our DFT code, DD-RSH-CAM's screened stand-in single point with band energies (15 atoms, 60 k-points, bands at 4 k-points): 29 s on 16 vCPUs (AMD EPYC).", "Its runs, timed or not, include those on the perfect crystal, and any on an element, but not those behind its hull of competing phases."]}}